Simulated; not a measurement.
{"formula": "ZnIn2SnO6", "space_group": "R3", "property": "Seebeck coefficient against doping and temperature", "of": {"carriers": "holes"}, "method": {"name": "Boltzmann equation at a constant relaxation time, on r²SCAN's bands with spin–orbit coupling", "program": "The DFT code and BoltzTraP2 26.3.1", "known_error": "In our only tests with gaps over 1 eV in r²SCAN, on three oxides and TiCoSb, whose gaps reach 2.2 eV, it fell short of all 14 measured coefficients, typically by a third."}, "notes": ["BoltzTraP2 interpolated the bands from 181 k-points that symmetry leaves distinct, and misses further points near the edges by about 1 meV.", "Each mass is that of one parabolic band with as many holes and the same conductivity or Seebeck coefficient.", "The values without an axis are for grains of all orientations side by side.", "While one sign of carrier conducts, the coefficient depends on how the relaxation time changes with energy, and not on its length. The second set of values has scattering in proportion to the density of states, which in doped crystals missed measurements by more, nearly always falling short, and sometimes had the wrong sign.", "Doping only moves the Fermi level in the static crystal's bands, which is crude at 10²¹ per cm³. Phonon drag and polarons are left out, and whether the crystal can be so doped or so heated isn't calculated.", "The remaining notes are on the crystal's structure and ground state.", "The gap of an oxide of Zn, Cd, In or tetravalent Sn in r²SCAN is often half the real one."], "caution": "Some of these results are doubtful; see the notes after them.", "values": {"net_doping_per_cm3": [1e+18, 1e+19, 1e+20, 1e+21], "seebeck_coefficient_microvolt_per_K": {"300 K": [766, 568, 371, 188], "600 K": [854, 656, 458, 263], "900 K": [895, 697, 499, 301]}, "seebeck_coefficient_with_scattering_by_density_of_states_microvolt_per_K": {"300 K": [669, 472, 278, 111], "600 K": [798, 600, 403, 216], "900 K": [844, 670, 472, 279]}, "seebeck_coefficient_by_axis_microvolt_per_K": {"a": {"300 K": [767, 569, 372, 190], "600 K": [855, 657, 459, 264], "900 K": [895, 697, 499, 301]}, "c": {"300 K": [764, 566, 369, 184], "600 K": [852, 654, 456, 260], "900 K": [894, 696, 498, 301]}}, "conductivity_over_relaxation_time_1e18_per_ohm_m_s": {"300 K": [0.007, 0.07, 0.69, 6.2], "600 K": [0.0046, 0.046, 0.45, 4.3], "900 K": [0.0036, 0.036, 0.36, 3.5]}, "conductivity_over_relaxation_time_by_axis_1e18_per_ohm_m_s": {"a": {"300 K": [0.0074, 0.074, 0.73, 6.6], "600 K": [0.0049, 0.049, 0.49, 4.6], "900 K": [0.0038, 0.038, 0.38, 3.7]}, "c": {"300 K": [0.0062, 0.062, 0.61, 5.5], "600 K": [0.0039, 0.039, 0.39, 3.7], "900 K": [0.0031, 0.031, 0.31, 3.0]}}, "fermi_level_below_the_valence_band_top_eV": {"300 K": [-0.16, -0.1, -0.04, 0.03], "600 K": [-0.4, -0.28, -0.16, -0.03], "900 K": [-0.65, -0.47, -0.29, -0.11]}, "conductivity_mass_in_electron_masses": {"300 K": [4.0, 4.0, 4.1, 4.5], "600 K": [6.2, 6.2, 6.2, 6.5], "900 K": [7.9, 7.9, 7.9, 8.1]}, "seebeck_mass_in_electron_masses": {"300 K": [8.3, 8.3, 8.3, 8.7], "600 K": [8.2, 8.2, 8.2, 8.1], "900 K": [7.5, 7.5, 7.5, 7.4]}, "highest_power_factor_over_relaxation_time_1e10_W_per_m_K2_s": {"300 K": 22, "600 K": 30, "900 K": 32}, "doping_at_that_power_factor_per_cm3": {"300 K": 1e+21, "600 K": 1e+21, "900 K": 1e+21}, "seebeck_coefficient_at_that_power_factor_microvolt_per_K": {"300 K": 188, "600 K": 263, "900 K": 301}, "gap_of_these_bands_eV": 1.89}, "structure": {"cell": {"a": 5.398, "c": 14.326}, "sites": [["Zn", "3a", 0, 0, 0], ["In", "3a", 0, 0, 0.2199], ["In", "3a", 0, 0, 0.7235], ["Sn", "3a", 0, 0, 0.5121], ["O", "9b", 0.012, 0.7118, 0.6112], ["O", "9b", 0.0198, 0.3137, 0.1135]], "relaxed_in": "r²SCAN", "starting_structure": "a calculated one from the Alexandria database"}, "ground_state": {"method": "r²SCAN", "program": "dft", "energy_above_hull_meV_per_atom": 40, "magnetic_order": "none"}, "notes_on_the_results": {"notes": ["The bands have a gap of 1.89 eV, against a gap of 1.89 eV without spin–orbit coupling.", "Within 0.3 eV of their top, the valence bands have maxima at a point near k = (0, 0, 0.64) (2 valleys), at the zone-boundary point k = (0, 0.5, 1) (3 valleys, 0.08 eV lower) and at the zone-boundary point k = (0, 0, 1.5) (one valley, 0.11 eV lower). Here k is in the reciprocal axes of the conventional cell. Valleys with a barrier of under 15 meV between them count as one.", "At 900 K and light doping, the undoped crystal's own electrons and holes shrink the second set's values, which then hang on the gap.", "The highest power factor is sought among the dopings of 10¹⁷ to 10²¹ per cm³ that give the coefficient the carriers' own sign, and leave the Fermi level within 0.5 eV of the gap. At 300, 600 and 900 K it is still rising at one of those limits."]}, "run_times": {"this_property": ["r²SCAN+SOC single point with band energies, 3 runs (10 atoms, 98 k-points): from 10 s (bands at 28 k-points) to 23 s (bands at 125 k-points) on 16 vCPUs (AMD EPYC), summing to 45 s.", "BoltzTraP2, band interpolation and Boltzmann transport (10 atoms, 20 bands, 181 irreducible k-points): 13 s on 4 vCPUs (AMD EPYC).", "BoltzTraP2, band interpolation and search for valleys (10 atoms, 20 bands, 181 irreducible k-points): 6 s on 4 vCPUs (AMD EPYC).", "Together these used 13 vCPU-minutes."]}}